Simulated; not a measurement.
{"formula": "Rb3Bi3SnS8", "space_group": "R-3m", "property": "relaxed structure and formation energy", "method": {"name": "r²SCAN+rVV10", "program": "dft"}, "notes": ["A learned potential took the relaxation's first steps, and DFT finished it. No distortion of lower symmetry was looked for, except any that an order of spins or orbitals brings, so the crystal may be unstable against one.", "The values with spin–orbit coupling rest on a further run, with no atom moved. All the others leave it out. In our tests on four compounds of Pb, formation energies lay 0.12 eV per atom below measured enthalpies on average without the coupling, and 0.03 below with it.", "The hull is built from a list of measured and predicted phases of these elements, in the same method. Most of those were relaxed by a learned potential and then loosely by DFT, which in a few left the potential's cell as it was.", "Without spin–orbit coupling, which lowers free atoms of Tl, Pb, Bi and Po, the cohesive energy is too high.", "A label such as S1 counts that element's sites, in the structure's order.", "Our list of phases has no other structure of this formula, so none was compared."], "caution": "Some of these results are doubtful; see the notes after them.", "values": {"formation_energy_eV_per_atom": -0.842, "energy_above_hull_meV_per_atom": 16, "cohesive_energy_eV_per_atom": 3.39, "band_gap_eV": 1.32, "gap_is_direct": false, "least_direct_gap_eV": 1.93, "density_g_per_cm3": 4.74, "volume_Å3_per_atom": 29.37, "magnetic_order": "none", "formation_energy_with_spin_orbit_eV_per_atom": -0.771, "band_gap_with_spin_orbit_eV": 1.31, "least_direct_gap_with_spin_orbit_eV": 1.84, "dimensions_of_bonding": 3, "is_polar": false, "nearest_neighbours_Å": {"Sn–S": 2.6, "Bi–S": 2.82, "Rb–S": 3.29}, "neighbours": {"Rb": "6 S (2 at 3.29 and 4 at 3.31 Å)", "Bi": "6 S (2 at 2.82 and 4 at 2.84 Å) [BiS₆ octahedron, angles 80 to 100°]", "Sn": "6 S at 2.60 Å [SnS₆ octahedron]", "S1": "3 Bi at 2.82 Å and 3 Rb at 3.29 Å", "S2": "1 Sn at 2.60 Å, 2 Bi at 2.84 Å and 2 Rb at 3.31 Å"}, "lowest_mixture_of_other_formulas": [{"formula": "RbBiS2", "space_group": "R-3m", "share_of_atoms": 0.4, "formation_energy_eV_per_atom": -0.934, "structure_is_from": "the Materials Project"}, {"formula": "RbBi3S5", "space_group": "C2/m", "share_of_atoms": 0.3, "formation_energy_eV_per_atom": -0.678, "structure_is_by_analogy": true}, {"formula": "Rb2Sn2S5", "space_group": "C2/c", "share_of_atoms": 0.3, "formation_energy_eV_per_atom": -0.938, "structure_is_by_analogy": true}], "energy_above_that_mixture_meV_per_atom": 16}, "structure": {"cell": {"a": 8.053, "c": 23.528}, "sites": [["Rb", "9d", 0.5, 0, 0.5], ["Bi", "9e", 0.5, 0, 0], ["Sn", "3a", 0, 0, 0], ["S", "6c", 0, 0, 0.2656], ["S", "18h", 0.1533, 0.8467, 0.063]], "relaxed_in": "r²SCAN+rVV10", "before_relaxation": {"source": "a calculated one from the Alexandria database", "space_group": "R-3m", "cell": {"a": 8.165, "c": 23.786}, "sites": [["Rb", "9d", 0.5, 0, 0.5], ["Bi", "9e", 0.5, 0, 0], ["Sn", "3a", 0, 0, 0], ["S", "6c", 0, 0, 0.2663], ["S", "18h", 0.1534, 0.8466, 0.0624]]}}, "notes_on_the_results": {"notes": ["Through its 6 S, Bi shares edges with 4 Bi and 2 Sn. Through its 6 S, Sn shares edges with 6 Bi. That count leaves out Rb.", "The formation energy is relative to bcc Rb, rhombohedral Bi, grey Sn and orthorhombic S₈.", "No moments survive from a start with parallel spins.", "The band gap is indirect, from the zone-boundary point k = (0.5, 0, 0.5) to Γ. The least direct gap lies at a point near k = (0.16, 0.16, 0). Here k is in the reciprocal axes of the conventional cell.", "Spin–orbit coupling narrows the gap in r²SCAN+rVV10 little, if at all. In our tests on such compounds of Pb, Bi or Po, that gap was typically 20 to 30% narrower than HSE06's, which may itself be too wide."], "on_the_method": {"known_error": "On compounds with a large volume per atom in our tests, it missed measured formation enthalpies by 0.06 eV per atom and volumes by 1.7% on average. Its competing phases and elements may have used any of our builds. Put on one zero, their energies agreed within 0.13 meV per atom in nine of ten, but about one magnetic run in fifty ended in another state."}}, "run_times": {"relaxation_and_ground_state": ["The learned potential PET-MAD, first guess at the structure, which DFT may not use (15 atoms): 23 s on 4 vCPUs (AMD EPYC).", "r²SCAN+rVV10 single point, 3 runs (15 atoms): from 11 s (16 k-points) to 32 s (25 k-points, spin-polarised) on 4 vCPUs (Intel Xeon), summing to 58 s.", "r²SCAN+rVV10 relaxation (15 atoms, 25 k-points, 5 steps): 8 s on 16 vCPUs (Intel Xeon).", "r²SCAN+rVV10 single point with band energies, 3 runs (15 atoms, 25 k-points): from 5 s (bands at 36 k-points) to 14 s (bands at 38 k-points) on 16 vCPUs, summing to 27 s.", "r²SCAN+rVV10 single point with band energies (15 atoms, 25 k-points, bands at 15 k-points): 12 s on 4 vCPUs (Intel Xeon).", "r²SCAN+rVV10+SOC single point with band energies (15 atoms, 16 k-points, bands at 11 k-points): 11 s on 16 vCPUs (Intel Xeon).", "Together these used 18 vCPU-minutes."]}}